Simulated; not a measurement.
{"material": "amorphous C₅₈Si₃₂B₁₀ at 2.629 g/cm³", "nominal_atomic_percent": {"B": 10.0, "C": 58.0, "Si": 32.0}, "how_its_cells_were_made": "Learned potentials (NEPs) cooled 6 melts of about 100 atoms (starting temperature 3800 to 4200 K) at 8.4 to 140 K/ps, at the stated density. Of several coolings of each, the amorphous one of lowest energy was annealed by the learned potential PET-MAD. The amorphous ones were 3 from NEP89 and 2 from the NEP fitted to PBEsol. VASP, in r²SCAN+rVV10 without spin, then relaxed each glass's atoms at 0 K. Springs hindered gas molecules from forming while it was hot. The density is an input. So fast a quench leaves far more dangling bonds than a real film has, and the composition may really crystallise or unmix.", "remarks": ["Some of these results are doubtful; see the notes after them."], "cell": "Number 1 of 5. One cell's values scatter about the glass's.", "atoms_in_the_cell": {"B": 10, "C": 58, "Si": 32}, "structure": {"method": "A learned potential's quench, last relaxed in r²SCAN+rVV10 by our DFT code.", "cubic_cell_side_angstrom": 10.247, "positions_angstrom": {"B": [[2.95, 2.83, 3.66], [2.49, 3.97, 5.5], [4.07, 4.13, 2.02], [0.08, 5.57, 5.81], [0.35, 3.14, 5.88], [9.95, 5.89, 1.58], [1.47, 7.47, 6.72], [1.2, 1.17, 4.74], [3.69, 9.63, 1.37], [6.5, 5.16, 9.16]], "C": [[3.7, 8.98, 4.75], [7.98, 7.92, 8.0], [8.44, 2.56, 4.34], [6.74, 6.75, 3.25], [0.77, 3.69, 1.8], [9.16, 4.82, 5.09], [8.91, 1.89, 1.33], [6.91, 4.52, 4.13], [7.41, 7.71, 6.61], [6.29, 9.84, 4.02], [3.15, 3.03, 6.73], [0.61, 2.5, 2.71], [3.17, 4.92, 4.36], [0.79, 2.74, 8.59], [1.12, 9.83, 4.67], [9.64, 2.57, 8.7], [3.59, 6.13, 7.56], [2.55, 10.14, 7.58], [7.46, 0.55, 9.46], [2.46, 10.13, 2.18], [3.8, 3.54, 0.58], [0.73, 1.67, 6.1], [4.12, 1.84, 4.22], [9.74, 1.69, 2.58], [6.2, 5.41, 3.17], [8.7, 3.71, 8.72], [9.43, 7.05, 0.63], [9.65, 4.31, 1.48], [8.06, 5.36, 4.49], [3.84, 6.11, 4.44], [7.86, 9.34, 1.87], [9.02, 1.21, 3.9], [6.02, 7.46, 6.39], [0.01, 7.09, 6.17], [3.72, 0.32, 0.02], [7.18, 3.03, 3.79], [0.41, 5.1, 9.15], [2.46, 7.03, 7.89], [1.59, 2.23, 3.7], [4.47, 8.33, 1.82], [8.62, 3.42, 1.31], [1.58, 4.76, 2.47], [5.74, 10.17, 7.14], [1.38, 4.04, 8.97], [5.62, 1.3, 7.19], [1.06, 6.05, 2.41], [0.36, 10.08, 10.13], [9.29, 3.43, 5.09], [9.32, 4.98, 8.9], [5.16, 8.29, 9.09], [5.52, 4.68, 2.1], [5.96, 1.67, 1.64], [1.15, 4.51, 6.16], [2.91, 4.35, 3.01], [7.26, 3.72, 8.72], [1.74, 7.28, 2.78], [7.89, 6.68, 4.09], [2.34, 7.63, 9.29]], "Si": [[8.74, 7.96, 5.15], [1.9, 0.8, 0.65], [4.08, 7.42, 0.16], [5.4, 9.13, 5.52], [2.51, 4.55, 7.55], [3.08, 0.31, 3.87], [2.28, 9.09, 5.94], [5.79, 1.44, 3.48], [9.83, 7.91, 7.8], [9.77, 0.33, 5.63], [1.96, 3.19, 0.36], [4.05, 9.75, 8.63], [1.95, 1.7, 7.39], [9.27, 1.11, 9.73], [4.75, 1.92, 0.25], [0.61, 6.84, 9.63], [6.86, 3.32, 1.91], [4.98, 5.12, 0.27], [6.21, 4.26, 6.06], [1.28, 9.23, 8.7], [8.13, 9.83, 3.69], [6.25, 8.45, 2.51], [6.4, 2.05, 8.78], [7.4, 0.7, 1.08], [6.76, 9.29, 8.57], [3.47, 7.56, 3.36], [1.08, 8.96, 2.88], [5.39, 6.65, 8.19], [4.7, 2.44, 5.98], [4.77, 6.11, 5.96], [9.59, 8.83, 1.24], [8.16, 6.4, 9.44]]}}, "density": {"method": "It's an input.", "g_per_cm3": 2.63}, "pressure": {"method": "The static pressure at that density, in r²SCAN+rVV10 by our DFT code.", "known_error": "It was within 1.5 GPa of VASP's in 19 films. It depends on the quench, and isn't a prediction of a deposited film's stress.", "gpa": -3.3}, "thermal_conductivity": {"method": "Calculated by the harmonic theory of Allen and Feldman, in r²SCAN+rVV10 without spin, by our plane-wave PAW DFT code. That relaxed the cell's atoms again at its volume, to 0.003 eV/Å, and found its force constants by perturbation theory, at 500 eV and the k-point (¼, ¼, ¼). They were interpolated to 4×4×4 wavevectors. The long-ranged forces of the Born charges are left out in this cell, where the filled and empty levels at that k-point, which may be a defect's, lie within 0.5 eV, and the levels there are smeared by 0.05 eV. A mode's diffusivity sums its couplings to the others by the heat flux, and we gave that sum's delta function a Gaussian's standard deviation of 1.9 meV, which is four spacings of the lower half of the modes. The modes have Bose–Einstein statistics, and the structure is frozen at every temperature. Anharmonicity, the long free paths of sound waves, any electrons' heat and a film's interfaces are left out.", "known_error": "It failed its check, and can read far too low. For 17 films of silicon nitride, silicon and carbon at room temperature, it gave a median 0.7 of the measured value, and 0.4 to 1.0 for eight in ten. It told them apart no better than one constant does. Hydrogenated silicon came out at a third of the measured value, and a bulk diamond-like carbon at under a tenth. Three carbon films read 0.8 to 1.5 at room temperature, and 0.4 to 0.9 at 100 K.", "cautions": ["Some of these results are doubtful; see the notes after them."], "at_300_k_w_per_m_k": 1.18, "along_x_y_and_z_at_300_k_w_per_m_k": [1.31, 1.31, 0.93], "by_temperature_w_per_m_k": {"100 K": 0.467, "150 K": 0.746, "200 K": 0.947, "250 K": 1.09, "300 K": 1.18, "400 K": 1.31, "500 K": 1.37, "600 K": 1.41}, "notes_on_the_results": {"cautions": ["In this cell, halving or doubling the Gaussian changes the value at 100 K by 19%."]}}, "notes_on_the_results": {"remarks": ["1 of the 6 melts ended with crystallites or stacked layers, and is left out."]}, "run_times": ["r²SCAN+rVV10 relaxation, perturbation theory and Allen–Feldman sums in our DFT code (100 atoms): 401 s on 16 vCPUs (AMD EPYC)."]}